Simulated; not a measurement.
{"material": "amorphous Hf₇₀Si₃₀ oxide", "family": "amorphous high-κ oxides", "design": {"base": "Hf", "second": "Si", "second_percent": 30, "third": null, "third_percent": 0, "fourth": null, "fourth_percent": 0, "nitrogen": 0}, "nominal_atomic_percent": {"Hf": 23.33, "O": 66.67, "Si": 10.0}, "method": "One cell of this glass, which learned potentials quenched from the melt and DFT then relaxed. One cell's values scatter about the glass's. Springs kept the hot anions from pairing. So fast a quench leaves more disorder than a real glass has, and the composition may really crystallise or unmix. VASP then calculated the cells in r²SCAN+rVV10 at one k-point, without spin. A cell counts as relaxed if no force is over 0.15 eV/Å. A learned potential proposes how the ions follow a strain or a field, and directions in which it slides are pinned. That can leave one cell's modulus a fifth too high. The moduli are Voigt's averages, an upper bound. Neighbours are counted within 1.32 times the cation's usual distance to its three nearest anions, and their means are over the cations. The mean bond length averages each kind of bond's median. The formation energy is from the elements' crystals and molecules, whose runs had their own cutoff and k-meshes, with no correction. The electrons' responses are plain r²SCAN's. The spectrum is of independent electrons on a finer mesh, with the empty bands raised by HSE06's shift. Tauc's line is fitted where α is 30,000 to 200,000 per cm, and no gap is given where it ends well below the cells' lowest transitions. The index is at 633 nm, from ε∞ in a finite field, with that spectrum's dispersion.", "check_against_measurements": {"summary": "Against measurements on dense films and bulk glasses of oxides and oxynitrides, this method's mean error, and its root-mean-square error in a change, were: density 1% low and 5% (45 cases); Young's modulus 18% low and 21% (29 cases); index 1% high and 3% (34 cases); dielectric constant κ 3% low and 37% (76 cases); Tauc gap 13% low and 23% (31 cases, and 1 with no value). Over amorphous materials of all sorts, they were 1% high and 2% for 50 bond lengths, and 1% high and 13% for 53 coordination numbers. No formation energy or thermal conductivity was compared.", "properties": {"density": {"bar": "met", "least_change_taken_as_resolved": "12%"}, "Young's modulus": {"bar": "missed, with an error in a change of 21% (23% among films), against a bar of 11% and 64% for predicting no change", "least_change_taken_as_resolved": "26%"}, "refractive index": {"bar": "missed, with an error in a change of 4.1% among films, against a bar of 3.5% and 19% for predicting no change", "least_change_taken_as_resolved": "7%"}, "dielectric constant κ": {"bar": "missed, with an error in a change of 37% (45% among films), against a bar of 15% and 90% for predicting no change", "least_change_taken_as_resolved": "57%"}, "Tauc gap": {"bar": "missed, with an error in a change of 23%, against a bar of 9% and 39% for predicting no change", "least_change_taken_as_resolved": "26%"}, "mean bond length": {"bar": "missed, with an error in a change of 2.7% among films, against a bar of 2% and 22% for predicting no change", "least_change_taken_as_resolved": "4%"}, "mean coordination number": {"bar": "missed, with an error in a change of 13% (15% among films), against a bar of 10% and 69% for predicting no change", "least_change_taken_as_resolved": "17%"}}}, "atoms_in_the_cell": {"Hf": 23, "O": 66, "Si": 10}, "density_g_per_cm3": 7.029, "youngs_modulus_gpa": 104.484, "mean_coordination": 5.485, "mean_bond_length_angstrom": 1.995, "formation_energy_ev_per_atom": -3.451, "static_dielectric_constant": 13.129, "refractive_index": 1.892, "tauc_gap_ev": 5.651, "bulk_modulus_gpa": 83.972, "shear_modulus_gpa": 40.416, "electronic_dielectric_constant": 3.493, "hse06_gap_between_levels_at_gamma_ev": 5.525, "failures": [], "structure_from_the_learned_potential": {"cubic_cell_side_angstrom": 10.902, "positions_angstrom": {"Hf": [[6.648, 10.324, 5.117], [3.733, 5.404, 1.838], [10.529, 1.566, 3.568], [7.59, 2.231, 2.215], [3.061, 10.056, 10.191], [2.969, 10.754, 4.909], [5.1, 8.643, 7.451], [5.152, 3.055, 4.739], [10.083, 4.767, 3.763], [9.113, 6.894, 0.814], [5.282, 8.874, 2.664], [5.064, 4.266, 7.55], [5.399, 6.464, 4.973], [3.726, 3.06, 10.483], [8.367, 10.074, 1.238], [9.384, 0.995, 9.142], [3.357, 6.493, 9.11], [1.612, 8.191, 6.742], [6.858, 4.622, 10.314], [8.275, 7.505, 3.982], [2.05, 2.697, 5.581], [6.117, 1.195, 8.317], [8.62, 5.527, 6.883]], "O": [[2.005, 7.029, 2.39], [5.557, 2.984, 9.357], [3.502, 4.498, 8.928], [4.341, 4.962, 3.655], [0.224, 1.437, 8.304], [0.341, 4.867, 2.137], [7.457, 10.86, 9.472], [9.048, 2.858, 9.567], [7.477, 3.256, 0.623], [0.356, 3.919, 10.512], [8.603, 8.577, 10.448], [6.997, 4.921, 8.223], [3.992, 7.683, 3.856], [6.411, 8.776, 0.798], [9.139, 8.476, 2.185], [8.998, 0.596, 2.579], [1.745, 7.106, 5.08], [0.011, 9.187, 6.322], [10.11, 4.748, 8.075], [2.089, 9.398, 3.727], [9.237, 7.386, 7.443], [1.271, 0.881, 4.497], [0.476, 2.252, 1.818], [9.718, 6.229, 5.065], [2.586, 6.364, 0.076], [4.522, 6.608, 7.167], [3.537, 1.879, 4.506], [1.686, 6.986, 8.232], [4.632, 7.219, 1.396], [7.0, 1.514, 5.04], [9.089, 3.124, 3.225], [7.978, 1.562, 7.472], [5.354, 6.633, 9.842], [5.752, 8.497, 5.591], [8.427, 9.176, 5.522], [4.258, 10.161, 1.226], [7.104, 9.567, 3.3], [2.612, 1.427, 9.607], [9.138, 9.836, 8.087], [4.439, 1.84, 0.933], [5.335, 2.39, 6.867], [7.342, 6.556, 5.568], [6.799, 8.493, 8.448], [3.848, 8.604, 9.138], [1.969, 8.944, 0.468], [2.485, 3.85, 1.068], [4.823, 10.439, 4.074], [3.387, 3.969, 6.182], [6.402, 7.146, 3.312], [9.596, 0.155, 10.89], [8.955, 5.283, 10.357], [0.5, 3.433, 4.589], [7.078, 6.283, 0.641], [5.699, 10.617, 7.028], [2.407, 1.16, 6.887], [6.019, 2.926, 3.037], [8.859, 6.02, 2.644], [8.526, 3.717, 5.862], [9.578, 1.312, 5.363], [4.97, 0.216, 9.908], [5.865, 4.638, 5.726], [3.213, 9.346, 6.406], [1.737, 10.168, 8.661], [4.921, 4.536, 0.526], [0.101, 7.099, 0.433], [6.695, 0.516, 1.247]], "Si": [[1.588, 7.43, 0.812], [8.32, 2.115, 5.923], [1.703, 0.857, 8.325], [9.942, 4.213, 9.573], [2.376, 7.823, 3.793], [7.96, 9.312, 9.153], [0.822, 3.671, 1.17], [5.192, 0.468, 0.639], [9.423, 8.833, 6.79], [5.867, 7.307, 0.318]]}}, "structure_relaxed_by_dft": {"cubic_cell_side_angstrom": 10.874, "positions_angstrom": {"Hf": [[6.641, 10.318, 5.096], [3.724, 5.379, 1.842], [10.504, 1.548, 3.552], [7.548, 2.183, 2.23], [3.034, 10.021, 10.162], [2.983, 10.757, 4.858], [5.083, 8.628, 7.403], [5.131, 3.07, 4.707], [10.004, 4.735, 3.78], [9.08, 6.854, 0.832], [5.268, 8.837, 2.678], [5.063, 4.248, 7.523], [5.377, 6.442, 4.976], [3.71, 3.055, 10.459], [8.344, 10.021, 1.253], [9.349, 1.003, 9.124], [3.344, 6.462, 9.087], [1.615, 8.306, 6.839], [6.864, 4.57, 10.287], [8.244, 7.493, 3.983], [2.033, 2.701, 5.563], [6.091, 1.19, 8.293], [8.613, 5.553, 6.871]], "O": [[1.976, 7.012, 2.415], [5.552, 2.974, 9.334], [3.488, 4.466, 8.899], [4.33, 4.938, 3.67], [0.216, 1.412, 8.272], [0.288, 4.832, 2.135], [7.427, 10.842, 9.45], [9.0, 2.88, 9.51], [7.468, 3.201, 0.628], [0.367, 3.886, 10.475], [8.581, 8.544, 10.429], [6.998, 4.913, 8.195], [3.973, 7.648, 3.868], [6.412, 8.734, 0.817], [9.129, 8.435, 2.198], [8.971, 0.557, 2.596], [1.722, 7.208, 5.15], [0.016, 9.253, 6.29], [10.116, 4.769, 8.052], [2.127, 9.412, 3.657], [9.246, 7.409, 7.427], [1.27, 0.897, 4.505], [0.484, 2.212, 1.802], [9.685, 6.236, 5.062], [2.594, 6.341, 0.095], [4.519, 6.591, 7.141], [3.519, 1.895, 4.476], [1.677, 6.999, 8.247], [4.625, 7.182, 1.413], [6.997, 1.554, 5.0], [9.048, 3.084, 3.206], [7.945, 1.584, 7.449], [5.33, 6.62, 9.815], [5.751, 8.49, 5.543], [8.401, 9.173, 5.517], [4.242, 10.086, 1.206], [7.104, 9.513, 3.294], [2.593, 1.355, 9.581], [9.116, 9.844, 8.079], [4.404, 1.801, 0.915], [5.319, 2.372, 6.839], [7.312, 6.56, 5.589], [6.781, 8.482, 8.414], [3.827, 8.584, 9.092], [1.933, 8.913, 0.453], [2.475, 3.837, 1.082], [4.843, 10.445, 4.035], [3.396, 3.961, 6.156], [6.377, 7.108, 3.312], [9.563, 0.153, 10.864], [8.939, 5.263, 10.345], [0.497, 3.423, 4.54], [7.055, 6.232, 0.647], [5.702, 10.593, 6.991], [2.428, 1.162, 6.865], [5.954, 2.902, 2.982], [8.807, 5.991, 2.658], [8.566, 3.741, 5.814], [9.565, 1.311, 5.358], [4.955, 0.191, 9.866], [5.886, 4.616, 5.711], [3.254, 9.366, 6.362], [1.725, 10.082, 8.553], [4.905, 4.508, 0.521], [0.093, 7.041, 0.426], [6.667, 0.482, 1.249]], "Si": [[1.573, 7.395, 0.826], [8.314, 2.137, 5.905], [1.694, 0.822, 8.277], [9.93, 4.214, 9.541], [2.355, 7.828, 3.816], [7.939, 9.291, 9.138], [0.81, 3.65, 1.172], [5.169, 0.434, 0.632], [9.414, 8.86, 6.771], [5.853, 7.268, 0.326]]}}, "run_times": ["melt and quench on the learned potential PET-MAD-S 1.6 (with VASP's single points, to correct its pressure), 6 runs (99 to 102 atoms): 3,940 to 8,646 s each on 4 vCPUs (AMD EPYC, Intel Xeon).", "r²SCAN+rVV10 relaxation in VASP, 6 runs (99 to 102 atoms): 384 to 1,105 s each on 16 vCPUs (AMD EPYC).", "r²SCAN response to a field in VASP, 4 runs (99 to 102 atoms): 1,134 to 2,073 s each on 16 vCPUs (AMD EPYC).", "r²SCAN+rVV10 force constants in VASP, 4 runs (99 to 102 atoms): 495 to 768 s each on 16 vCPUs (AMD EPYC, Intel Xeon).", "r²SCAN+rVV10 elastic constants in VASP, 6 runs (99 to 102 atoms): 846 to 1,437 s each on 16 vCPUs (AMD EPYC).", "HSE06 levels in VASP, 4 runs (99 to 102 atoms): 146 to 284 s each on 16 vCPUs (AMD EPYC, Intel Xeon).", "r²SCAN optical spectrum in VASP, 4 runs (99 to 102 atoms): 409 to 1,078 s each on 16 vCPUs (AMD EPYC, Intel Xeon)."]}